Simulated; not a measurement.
{"material": "amorphous Ti₀.₆P₀.₄O₂.₂ on GaN", "family": "amorphous insulators on GaN and silicon carbide", "design": {"channel": "GaN", "host": "Ti", "guest": "P", "share": 0.4, "nitrogen": 0}, "what": "one periodic stack of amorphous Ti₀.₆P₀.₄O₂.₂ and GaN(0001), with two interfaces", "formula": "Ga120Ti21H18N120O86P14", "method": "Quenched from the melt with the learned potential PET-MAD, and partly relaxed in r²SCAN with the channel's inner planes held. The barriers use this stack's line-up, HSE06 edges for the channel, and dielectric-dependent PBE0 edges for the vibrating glass. The channel is two mirrored halves, whose backs are capped with hydrogen and face each other across a gap.", "check_against_measurements": {"summary": "Barriers for holes were compared with 18 photoemission values from three groups, mostly of simple oxides on GaN. A change of insulator within one group's values was 0.63 eV off, against 1.03 eV for predicting no change, but among the metal oxides alone it was hardly better than predicting no change. Barriers for electrons failed the same check (1.6 eV off, no better than no change), and oxynitrides, the interface's own dipole and the other properties are unchecked.", "properties": {"barrier for holes": {"bar": "missed, with an error in a change of 0.63 eV, where 0.5 was allowed and predicting no change gives 1.03", "least_change_taken_as_resolved": "0.65 eV"}}, "failed": {"barrier for electrons": "an error in a change of 1.63 eV, against a bar of 0.50 and 1.60 for predicting no change"}}, "known_limit": "Against 12 measured cases on GaN and SiC, ten of this method's conduction edges were within about 0.8 eV, as often high as low. MgO's was about 3 eV too low, and that of an oxide of Al and Ti 1.5 eV too high. So a change in the barrier for electrons between insulators was no better than predicting none.", "caveats": ["By our own rule, a cell is partly crystallised if its cations' strongest Bragg peak is over half a perfect crystal's. Glassy ones have 0.15 to 0.4 of it, and some lie between.", "The hybrid's gaps of these glasses can miss those of real films by about 2 eV either way. Silica's is 9.9 eV against a measured 8.9 (Afanas'ev and Stesmans, 2000), and MgO's barriers on GaN are 2.3 eV for holes and 0.1 for electrons, against a measured 1.2 and 2.8 (Supardan and colleagues, 2019)."], "against_photoemission": "This very pair wasn't compared. In the check's TiO₂ on GaN, the insulator's conduction edge over the channel's valence edge is 0.53 eV above one group's measured value, and the barrier for holes is 0.34 eV above one group's measured value. This design may miss by another amount.", "quench_ps": 13.8, "partly_crystallised": false, "strongest_bragg_peak_of_the_cations": 0.184, "barriers_ev": {"electrons": 1.848, "holes": 0.915}, "r2scan_gap_at_one_k_point_ev": 1.75, "largest_force_left_ev_angstrom": 0.12, "structure_from_learned_potential": {"lattice_angstrom": [[9.567, 5.524, 0.0], [-9.567, 5.524, 0.0], [0.0, 0.0, 47.043]], "sites_fractional": [["Ga", 1.0, 0.5066, 0.5934], ["Ga", 0.1667, 0.8367, 0.5957], ["Ga", 0.0007, 0.0011, 0.597], ["Ga", 0.1651, 0.3433, 0.5947], ["Ga", 0.3387, 0.671, 0.5943], ["Ga", 0.3344, 0.183, 0.5981], ["Ga", 0.5056, 0.5091, 0.5935], ["Ga", 0.669, 0.843, 0.5995], ["Ga", 0.5032, 0.0056, 0.6], ["Ga", 0.6683, 0.3396, 0.5939], ["Ga", 0.8345, 0.6719, 0.5937], ["Ga", 0.8343, 0.1812, 0.5971], ["N", 0.1713, 0.6726, 0.5826], ["N", 0.3353, 0.0106, 0.5863], ["N", 0.1642, 0.1725, 0.5841], ["N", 0.3359, 0.5029, 0.5813], ["N", 0.5028, 0.8407, 0.5834], ["N", 0.5008, 0.3383, 0.5821], ["N", 0.6699, 0.679, 0.5826], ["N", 0.8372, 0.0109, 0.5851], ["N", 0.6638, 0.1686, 0.5827], ["N", 0.8328, 0.5066, 0.5802], ["N", 0.0034, 0.8394, 0.5811], ["N", 0.9988, 0.3391, 0.5809], ["Ga", 0.1673, 0.6675, 0.5408], ["Ga", 0.3348, 0.0021, 0.5426], ["Ga", 0.1661, 0.1669, 0.5417], ["Ga", 0.3334, 0.5001, 0.5403], ["Ga", 0.5015, 0.8352, 0.5418], ["Ga", 0.4999, 0.3332, 0.5408], ["Ga", 0.6674, 0.6693, 0.5411], ["Ga", 0.8338, 0.0015, 0.5424], ["Ga", 0.6661, 0.1659, 0.5415], ["Ga", 0.833, 0.5007, 0.5399], ["Ga", 0.0006, 0.8343, 0.5405], ["Ga", 0.9991, 0.3331, 0.5404], ["N", 0.0, 0.5, 0.5276], ["N", 0.1667, 0.8333, 0.5276], ["N", 0.0, 0.0, 0.5276], ["N", 0.1667, 0.3333, 0.5276], ["N", 0.3333, 0.6667, 0.5276], ["N", 0.3333, 0.1667, 0.5276], ["N", 0.5, 0.5, 0.5276], ["N", 0.6667, 0.8333, 0.5276], ["N", 0.5, 0.0, 0.5276], ["N", 0.6667, 0.3333, 0.5276], ["N", 0.8333, 0.6667, 0.5276], ["N", 0.8333, 0.1667, 0.5276], ["Ga", 0.0, 0.5, 0.486], ["Ga", 0.1667, 0.8333, 0.486], ["Ga", 0.0, 0.0, 0.486], ["Ga", 0.1667, 0.3333, 0.486], ["Ga", 0.3333, 0.6667, 0.486], ["Ga", 0.3333, 0.1667, 0.486], ["Ga", 0.5, 0.5, 0.486], ["Ga", 0.6667, 0.8333, 0.486], ["Ga", 0.5, 0.0, 0.486], ["Ga", 0.6667, 0.3333, 0.486], ["Ga", 0.8333, 0.6667, 0.486], ["Ga", 0.8333, 0.1667, 0.486], ["N", 0.1667, 0.6667, 0.4724], ["N", 0.3333, 1.0, 0.4724], ["N", 0.1667, 0.1667, 0.4724], ["N", 0.3333, 0.5, 0.4724], ["N", 0.5, 0.8333, 0.4724], ["N", 0.5, 0.3333, 0.4724], ["N", 0.6667, 0.6667, 0.4724], ["N", 0.8333, 1.0, 0.4724], ["N", 0.6667, 0.1667, 0.4724], ["N", 0.8333, 0.5, 0.4724], ["N", 0.0, 0.8333, 0.4724], ["N", 1.0, 0.3333, 0.4724], ["Ga", 0.1667, 0.6667, 0.4308], ["Ga", 0.3333, 1.0, 0.4308], ["Ga", 0.1667, 0.1667, 0.4308], ["Ga", 0.3333, 0.5, 0.4308], ["Ga", 0.5, 0.8333, 0.4308], ["Ga", 0.5, 0.3333, 0.4308], ["Ga", 0.6667, 0.6667, 0.4308], ["Ga", 0.8333, 1.0, 0.4308], ["Ga", 0.6667, 0.1667, 0.4308], ["Ga", 0.8333, 0.5, 0.4308], ["Ga", 0.0, 0.8333, 0.4308], ["Ga", 1.0, 0.3333, 0.4308], ["N", 0.0, 0.5, 0.4172], ["N", 0.1667, 0.8333, 0.4172], ["N", 0.0, 0.0, 0.4172], ["N", 0.1667, 0.3333, 0.4172], ["N", 0.3333, 0.6667, 0.4172], ["N", 0.3333, 0.1667, 0.4172], ["N", 0.5, 0.5, 0.4172], ["N", 0.6667, 0.8333, 0.4172], ["N", 0.5, 0.0, 0.4172], ["N", 0.6667, 0.3333, 0.4172], ["N", 0.8333, 0.6667, 0.4172], ["N", 0.8333, 0.1667, 0.4172], ["Ga", 0.0, 0.5, 0.3756], ["Ga", 0.1667, 0.8333, 0.3756], ["Ga", 0.0, 0.0, 0.3756], ["Ga", 0.1667, 0.3333, 0.3756], ["Ga", 0.3333, 0.6667, 0.3756], ["Ga", 0.3333, 0.1667, 0.3756], ["Ga", 0.5, 0.5, 0.3756], ["Ga", 0.6667, 0.8333, 0.3756], ["Ga", 0.5, 0.0, 0.3756], ["Ga", 0.6667, 0.3333, 0.3756], ["Ga", 0.8333, 0.6667, 0.3756], ["Ga", 0.8333, 0.1667, 0.3756], ["N", 0.1667, 0.6667, 0.362], ["N", 0.3333, 1.0, 0.362], ["N", 0.1667, 0.1667, 0.362], ["N", 0.3333, 0.5, 0.362], ["N", 0.5, 0.8333, 0.362], ["N", 0.5, 0.3333, 0.362], ["N", 0.6667, 0.6667, 0.362], ["N", 0.8333, 1.0, 0.362], ["N", 0.6667, 0.1667, 0.362], ["N", 0.8333, 0.5, 0.362], ["N", 0.0, 0.8333, 0.362], ["N", 1.0, 0.3333, 0.362], ["H", 0.3333, 1.0, 0.3403], ["H", 0.1667, 0.1667, 0.3403], ["H", 0.3333, 0.5, 0.3403], ["H", 0.5, 0.8333, 0.3403], ["H", 0.6667, 0.6667, 0.3403], ["H", 0.6667, 0.1667, 0.3403], ["H", 0.8333, 0.5, 0.3403], ["H", 0.0, 0.8333, 0.3403], ["H", 1.0, 0.3333, 0.3403], ["Ga", 0.9966, 0.5077, 0.9976], ["Ga", 0.1681, 0.8327, 0.0001], ["Ga", 0.0001, 0.9999, 0.0017], ["Ga", 0.1632, 0.3321, 0.0006], ["Ga", 0.3196, 0.6578, 0.9984], ["Ga", 0.331, 0.1661, 0.9997], ["Ga", 0.5011, 0.5027, 0.0006], ["Ga", 0.6595, 0.8306, 0.9974], ["Ga", 0.4929, 0.997, 0.0019], ["Ga", 0.6635, 0.3335, 0.0071], ["Ga", 0.8331, 0.6748, 0.9995], ["Ga", 0.8288, 0.1666, 0.0004], ["N", 0.1627, 0.6639, 0.0146], ["N", 0.3306, 0.0021, 0.0144], ["N", 0.1662, 0.1683, 0.0137], ["N", 0.3315, 0.4989, 0.0132], ["N", 0.49, 0.8264, 0.0123], ["N", 0.4967, 0.3337, 0.0143], ["N", 0.6652, 0.6702, 0.0138], ["N", 0.8287, 0.9985, 0.0126], ["N", 0.6632, 0.1661, 0.0151], ["N", 0.8279, 0.5037, 0.0134], ["N", 0.0018, 0.8333, 0.0143], ["N", 0.9953, 0.3365, 0.012], ["Ga", 0.1668, 0.6664, 0.0552], ["Ga", 0.3324, 1.0, 0.0554], ["Ga", 0.1669, 0.1671, 0.0552], ["Ga", 0.3332, 0.5006, 0.0549], ["Ga", 0.4984, 0.831, 0.0544], ["Ga", 0.498, 0.3333, 0.0561], ["Ga", 0.667, 0.6678, 0.0549], ["Ga", 0.8321, 0.9989, 0.0546], ["Ga", 0.6664, 0.1654, 0.0565], ["Ga", 0.8351, 0.5027, 0.0555], ["Ga", 0.0008, 0.8329, 0.0553], ["Ga", 0.9995, 0.3346, 0.0544], ["N", 0.0, 0.5, 0.0688], ["N", 0.1667, 0.8333, 0.0688], ["N", 0.0, 0.0, 0.0688], ["N", 0.1667, 0.3333, 0.0688], ["N", 0.3333, 0.6667, 0.0688], ["N", 0.3333, 0.1667, 0.0688], ["N", 0.5, 0.5, 0.0688], ["N", 0.6667, 0.8333, 0.0688], ["N", 0.5, 0.0, 0.0688], ["N", 0.6667, 0.3333, 0.0688], ["N", 0.8333, 0.6667, 0.0688], ["N", 0.8333, 0.1667, 0.0688], ["Ga", 0.0, 0.5, 0.1104], ["Ga", 0.1667, 0.8333, 0.1104], ["Ga", 0.0, 0.0, 0.1104], ["Ga", 0.1667, 0.3333, 0.1104], ["Ga", 0.3333, 0.6667, 0.1104], ["Ga", 0.3333, 0.1667, 0.1104], ["Ga", 0.5, 0.5, 0.1104], ["Ga", 0.6667, 0.8333, 0.1104], ["Ga", 0.5, 0.0, 0.1104], ["Ga", 0.6667, 0.3333, 0.1104], ["Ga", 0.8333, 0.6667, 0.1104], ["Ga", 0.8333, 0.1667, 0.1104], ["N", 0.1667, 0.6667, 0.124], ["N", 0.3333, 1.0, 0.124], ["N", 0.1667, 0.1667, 0.124], ["N", 0.3333, 0.5, 0.124], ["N", 0.5, 0.8333, 0.124], ["N", 0.5, 0.3333, 0.124], ["N", 0.6667, 0.6667, 0.124], ["N", 0.8333, 1.0, 0.124], ["N", 0.6667, 0.1667, 0.124], ["N", 0.8333, 0.5, 0.124], ["N", 0.0, 0.8333, 0.124], ["N", 1.0, 0.3333, 0.124], ["Ga", 0.1667, 0.6667, 0.1656], ["Ga", 0.3333, 1.0, 0.1656], ["Ga", 0.1667, 0.1667, 0.1656], ["Ga", 0.3333, 0.5, 0.1656], ["Ga", 0.5, 0.8333, 0.1656], ["Ga", 0.5, 0.3333, 0.1656], ["Ga", 0.6667, 0.6667, 0.1656], ["Ga", 0.8333, 1.0, 0.1656], ["Ga", 0.6667, 0.1667, 0.1656], ["Ga", 0.8333, 0.5, 0.1656], ["Ga", 0.0, 0.8333, 0.1656], ["Ga", 1.0, 0.3333, 0.1656], ["N", 0.0, 0.5, 0.1792], ["N", 0.1667, 0.8333, 0.1792], ["N", 0.0, 0.0, 0.1792], ["N", 0.1667, 0.3333, 0.1792], ["N", 0.3333, 0.6667, 0.1792], ["N", 0.3333, 0.1667, 0.1792], ["N", 0.5, 0.5, 0.1792], ["N", 0.6667, 0.8333, 0.1792], ["N", 0.5, 0.0, 0.1792], ["N", 0.6667, 0.3333, 0.1792], ["N", 0.8333, 0.6667, 0.1792], ["N", 0.8333, 0.1667, 0.1792], ["Ga", 0.0, 0.5, 0.2208], ["Ga", 0.1667, 0.8333, 0.2208], ["Ga", 0.0, 0.0, 0.2208], ["Ga", 0.1667, 0.3333, 0.2208], ["Ga", 0.3333, 0.6667, 0.2208], ["Ga", 0.3333, 0.1667, 0.2208], ["Ga", 0.5, 0.5, 0.2208], ["Ga", 0.6667, 0.8333, 0.2208], ["Ga", 0.5, 0.0, 0.2208], ["Ga", 0.6667, 0.3333, 0.2208], ["Ga", 0.8333, 0.6667, 0.2208], ["Ga", 0.8333, 0.1667, 0.2208], ["N", 0.1667, 0.6667, 0.2344], ["N", 0.3333, 1.0, 0.2344], ["N", 0.1667, 0.1667, 0.2344], ["N", 0.3333, 0.5, 0.2344], ["N", 0.5, 0.8333, 0.2344], ["N", 0.5, 0.3333, 0.2344], ["N", 0.6667, 0.6667, 0.2344], ["N", 0.8333, 1.0, 0.2344], ["N", 0.6667, 0.1667, 0.2344], ["N", 0.8333, 0.5, 0.2344], ["N", 0.0, 0.8333, 0.2344], ["N", 1.0, 0.3333, 0.2344], ["H", 0.3333, 1.0, 0.2561], ["H", 0.1667, 0.1667, 0.2561], ["H", 0.3333, 0.5, 0.2561], ["H", 0.5, 0.8333, 0.2561], ["H", 0.6667, 0.6667, 0.2561], ["H", 0.6667, 0.1667, 0.2561], ["H", 0.8333, 0.5, 0.2561], ["H", 0.0, 0.8333, 0.2561], ["H", 1.0, 0.3333, 0.2561], ["O", 0.0216, 0.8292, 0.9269], ["O", 0.6408, 0.2377, 0.9362], ["O", 0.3283, 0.1201, 0.8548], ["Ti", 0.4045, 0.8994, 0.8195], ["P", 0.8824, 0.5081, 0.8763], ["Ti", 0.4532, 0.1973, 0.9305], ["O", 0.7704, 0.3513, 0.8135], ["O", 0.7302, 0.2328, 0.7228], ["Ti", 0.221, 0.7971, 0.7375], ["O", 0.9627, 0.5106, 0.6313], ["O", 0.3398, 0.7367, 0.7383], ["O", 0.1023, 0.7488, 0.7707], ["P", 0.3862, 0.0632, 0.7703], ["P", 0.6493, 0.1077, 0.9459], ["O", 0.56, 0.1656, 0.8742], ["O", 0.7893, 0.9038, 0.7991], ["O", 0.3312, 0.2627, 0.635], ["Ti", 0.1167, 0.7072, 0.6812], ["O", 0.3889, 0.9293, 0.7812], ["O", 0.5507, 0.3442, 0.8299], ["O", 0.5141, 0.0253, 0.9635], ["O", 0.761, 0.106, 0.8438], ["O", 0.5195, 0.0, 0.6387], ["O", 0.8992, 0.9915, 0.8506], ["Ti", 0.0062, 0.3241, 0.8869], ["O", 0.7722, 0.1068, 0.6823], ["O", 0.1586, 0.3282, 0.9611], ["P", 0.4009, 0.0659, 0.8738], ["P", 0.993, 0.8206, 0.6453], ["P", 0.8339, 0.3802, 0.6445], ["O", 0.4926, 0.3759, 0.6773], ["O", 0.9941, 0.7909, 0.6767], ["O", 0.0929, 0.3694, 0.8502], ["O", 0.6296, 0.8305, 0.9592], ["O", 0.3519, 0.048, 0.9048], ["O", 0.0219, 0.9988, 0.963], ["Ti", 0.4945, 0.5065, 0.9258], ["Ti", 0.5201, 0.7634, 0.7291], ["P", 0.2471, 0.523, 0.6504], ["O", 0.5779, 0.6499, 0.7117], ["O", 0.9209, 0.6435, 0.809], ["O", 0.1431, 0.1779, 0.8332], ["Ti", 0.8768, 0.4439, 0.7182], ["O", 0.8541, 0.0877, 0.7301], ["P", 0.8001, 0.0274, 0.8661], ["O", 0.2547, 0.8455, 0.6969], ["O", 0.3395, 0.3847, 0.8505], ["O", 0.2915, 0.9982, 0.7439], ["O", 0.1418, 0.2562, 0.8865], ["O", 0.493, 0.6304, 0.7661], ["O", 0.5229, 0.514, 0.6326], ["O", 0.3659, 0.9188, 0.8616], ["O", 0.3585, 0.3615, 0.7945], ["Ti", 0.5816, 0.489, 0.7103], ["O", 0.7611, 0.158, 0.7803], ["O", 0.8308, 0.743, 0.9632], ["O", 0.8406, 0.2496, 0.6341], ["Ti", 0.8183, 0.046, 0.7691], ["O", 0.4721, 0.3985, 0.7393], ["O", 0.6656, 0.4444, 0.7796], ["O", 0.5381, 0.8562, 0.6959], ["O", 0.6789, 0.8746, 0.6378], ["O", 0.1861, 0.7818, 0.821], ["Ti", 0.159, 0.7642, 0.8694], ["O", 0.6373, 0.0167, 0.9208], ["Ti", 0.6036, 0.7608, 0.7941], ["O", 0.1897, 0.7231, 0.9064], ["Ti", 0.9826, 0.0135, 0.8142], ["P", 0.4212, 0.3968, 0.6521], ["O", 0.3168, 0.4806, 0.9216], ["O", 0.1469, 0.4041, 0.6309], ["O", 0.327, 0.112, 0.7941], ["O", 0.3597, 0.1851, 0.9613], ["O", 0.4882, 0.7977, 0.8159], ["O", 0.5925, 0.6742, 0.91], ["Ti", 0.0826, 0.7009, 0.9369], ["Ti", 0.3691, 0.2576, 0.8245], ["O", 0.3527, 0.6507, 0.6332], ["O", 0.2022, 0.8239, 0.963], ["O", 0.6328, 0.6156, 0.8081], ["O", 0.6786, 0.9008, 0.8788], ["O", 0.8415, 0.4129, 0.6754], ["P", 0.0642, 0.7651, 0.8013], ["O", 0.0705, 0.845, 0.8691], ["O", 0.7746, 0.5215, 0.8576], ["O", 0.6954, 0.3639, 0.6324], ["O", 0.8818, 0.4334, 0.7566], ["O", 0.0203, 0.966, 0.6358], ["O", 0.1218, 0.8046, 0.6348], ["O", 0.2445, 0.5868, 0.9604], ["O", 0.8551, 0.7071, 0.6322], ["Ti", 0.7251, 0.3038, 0.7736], ["O", 0.5391, 0.0802, 0.822], ["O", 0.9671, 0.3267, 0.7076], ["O", 0.8408, 0.3464, 0.8742], ["O", 0.7483, 0.5042, 0.7158], ["O", 0.9975, 0.1184, 0.7844], ["P", 0.1829, 0.298, 0.8553], ["O", 0.8924, 0.556, 0.9062], ["Ti", 0.5069, 0.4726, 0.7753], ["Ti", 0.7259, 0.5112, 0.8179], ["P", 0.9333, 0.8686, 0.9445], ["O", 0.0251, 0.5732, 0.861], ["O", 0.1788, 0.5718, 0.6716], ["P", 0.8315, 0.1866, 0.7105], ["O", 0.3279, 0.4564, 0.6664], ["O", 0.4867, 0.3485, 0.9113], ["O", 0.7877, 0.1573, 0.9618], ["O", 0.6396, 0.8787, 0.7577], ["O", 0.5222, 0.5065, 0.9624], ["O", 0.0736, 0.4188, 0.9217], ["O", 0.0522, 0.8988, 0.8036], ["P", 0.1988, 0.4552, 0.942], ["Ti", 0.6659, 0.8544, 0.9219], ["O", 0.8783, 0.139, 0.8898], ["Ti", 0.6809, 0.2179, 0.8421], ["Ti", 0.6205, 0.9566, 0.663], ["O", 0.9767, 0.5556, 0.9621], ["O", 0.051, 0.6322, 0.716], ["O", 0.5318, 0.1778, 0.7619], ["O", 0.8519, 0.9092, 0.9237]]}, "structure_after_r2scan": {"lattice_angstrom": [[9.567, 5.524, 0.0], [-9.567, 5.524, 0.0], [0.0, 0.0, 47.043]], "sites_fractional": [["Ga", 0.0015, 0.5042, 0.5941], ["Ga", 0.1696, 0.8347, 0.5956], ["Ga", 0.0032, 0.9984, 0.5977], ["Ga", 0.167, 0.3404, 0.5947], ["Ga", 0.3409, 0.668, 0.5948], ["Ga", 0.3368, 0.1798, 0.598], ["Ga", 0.5074, 0.5061, 0.5938], ["Ga", 0.6711, 0.8399, 0.5994], ["Ga", 0.507, 0.0032, 0.6007], ["Ga", 0.6707, 0.3371, 0.5944], ["Ga", 0.8365, 0.6702, 0.5945], ["Ga", 0.8366, 0.177, 0.5968], ["N", 0.1731, 0.6697, 0.5828], ["N", 0.3385, 0.0084, 0.5864], ["N", 0.1662, 0.1697, 0.5842], ["N", 0.3381, 0.5006, 0.5813], ["N", 0.5046, 0.8379, 0.5836], ["N", 0.5036, 0.3361, 0.5821], ["N", 0.6719, 0.676, 0.5828], ["N", 0.8397, 0.0078, 0.5851], ["N", 0.6661, 0.1665, 0.5827], ["N", 0.835, 0.5052, 0.5808], ["N", 0.0053, 0.8373, 0.5813], ["N", 0.0013, 0.3377, 0.5811], ["Ga", 0.1676, 0.667, 0.5411], ["Ga", 0.3354, 0.002, 0.5427], ["Ga", 0.1661, 0.1664, 0.5419], ["Ga", 0.3337, 0.4999, 0.5404], ["Ga", 0.5017, 0.8351, 0.542], ["Ga", 0.5003, 0.3331, 0.5409], ["Ga", 0.6678, 0.6691, 0.5413], ["Ga", 0.8343, 0.0011, 0.5425], ["Ga", 0.6661, 0.1656, 0.5416], ["Ga", 0.8333, 0.5007, 0.5403], ["Ga", 0.0006, 0.834, 0.5407], ["Ga", 0.9994, 0.3332, 0.5405], ["N", 0.0, 0.5, 0.5276], ["N", 0.1667, 0.8333, 0.5276], ["N", 0.0, 0.0, 0.5276], ["N", 0.1667, 0.3333, 0.5276], ["N", 0.3333, 0.6667, 0.5276], ["N", 0.3333, 0.1667, 0.5276], ["N", 0.5, 0.5, 0.5276], ["N", 0.6667, 0.8333, 0.5276], ["N", 0.5, 0.0, 0.5276], ["N", 0.6667, 0.3333, 0.5276], ["N", 0.8333, 0.6667, 0.5276], ["N", 0.8333, 0.1667, 0.5276], ["Ga", 0.0, 0.5, 0.486], ["Ga", 0.1667, 0.8333, 0.486], ["Ga", 0.0, 0.0, 0.486], ["Ga", 0.1667, 0.3333, 0.486], ["Ga", 0.3333, 0.6667, 0.486], ["Ga", 0.3333, 0.1667, 0.486], ["Ga", 0.5, 0.5, 0.486], ["Ga", 0.6667, 0.8333, 0.486], ["Ga", 0.5, 0.0, 0.486], ["Ga", 0.6667, 0.3333, 0.486], ["Ga", 0.8333, 0.6667, 0.486], ["Ga", 0.8333, 0.1667, 0.486], ["N", 0.1667, 0.6667, 0.4724], ["N", 0.3333, 1.0, 0.4724], ["N", 0.1667, 0.1667, 0.4724], ["N", 0.3333, 0.5, 0.4724], ["N", 0.5, 0.8333, 0.4724], ["N", 0.5, 0.3333, 0.4724], ["N", 0.6667, 0.6667, 0.4724], ["N", 0.8333, 1.0, 0.4724], ["N", 0.6667, 0.1667, 0.4724], ["N", 0.8333, 0.5, 0.4724], ["N", 0.0, 0.8333, 0.4724], ["N", 1.0, 0.3333, 0.4724], ["Ga", 0.1667, 0.6667, 0.4308], ["Ga", 0.3333, 1.0, 0.4308], ["Ga", 0.1667, 0.1667, 0.4308], ["Ga", 0.3333, 0.5, 0.4308], ["Ga", 0.5, 0.8333, 0.4308], ["Ga", 0.5, 0.3333, 0.4308], ["Ga", 0.6667, 0.6667, 0.4308], ["Ga", 0.8333, 1.0, 0.4308], ["Ga", 0.6667, 0.1667, 0.4308], ["Ga", 0.8333, 0.5, 0.4308], ["Ga", 0.0, 0.8333, 0.4308], ["Ga", 1.0, 0.3333, 0.4308], ["N", 0.0, 0.5, 0.4172], ["N", 0.1667, 0.8333, 0.4172], ["N", 0.0, 0.0, 0.4172], ["N", 0.1667, 0.3333, 0.4172], ["N", 0.3333, 0.6667, 0.4172], ["N", 0.3333, 0.1667, 0.4172], ["N", 0.5, 0.5, 0.4172], ["N", 0.6667, 0.8333, 0.4172], ["N", 0.5, 0.0, 0.4172], ["N", 0.6667, 0.3333, 0.4172], ["N", 0.8333, 0.6667, 0.4172], ["N", 0.8333, 0.1667, 0.4172], ["Ga", 0.0, 0.5, 0.3756], ["Ga", 0.1667, 0.8333, 0.3756], ["Ga", 0.0, 0.0, 0.3756], ["Ga", 0.1667, 0.3333, 0.3756], ["Ga", 0.3333, 0.6667, 0.3756], ["Ga", 0.3333, 0.1667, 0.3756], ["Ga", 0.5, 0.5, 0.3756], ["Ga", 0.6667, 0.8333, 0.3756], ["Ga", 0.5, 0.0, 0.3756], ["Ga", 0.6667, 0.3333, 0.3756], ["Ga", 0.8333, 0.6667, 0.3756], ["Ga", 0.8333, 0.1667, 0.3756], ["N", 0.1667, 0.6667, 0.362], ["N", 0.3333, 1.0, 0.362], ["N", 0.1667, 0.1667, 0.362], ["N", 0.3333, 0.5, 0.362], ["N", 0.5, 0.8333, 0.362], ["N", 0.5, 0.3333, 0.362], ["N", 0.6667, 0.6667, 0.362], ["N", 0.8333, 1.0, 0.362], ["N", 0.6667, 0.1667, 0.362], ["N", 0.8333, 0.5, 0.362], ["N", 0.0, 0.8333, 0.362], ["N", 1.0, 0.3333, 0.362], ["H", 0.3333, 1.0, 0.3403], ["H", 0.1667, 0.1667, 0.3403], ["H", 0.3333, 0.5, 0.3403], ["H", 0.5, 0.8333, 0.3403], ["H", 0.6667, 0.6667, 0.3403], ["H", 0.6667, 0.1667, 0.3403], ["H", 0.8333, 0.5, 0.3403], ["H", 0.0, 0.8333, 0.3403], ["H", 1.0, 0.3333, 0.3403], ["Ga", 0.9968, 0.5029, 0.9974], ["Ga", 0.1659, 0.8275, 0.9994], ["Ga", 0.0006, 0.9951, 0.001], ["Ga", 0.1641, 0.3288, 0.0007], ["Ga", 0.3196, 0.6538, 0.9983], ["Ga", 0.3311, 0.162, 0.9992], ["Ga", 0.5008, 0.4988, 0.0006], ["Ga", 0.6585, 0.8263, 0.9975], ["Ga", 0.4929, 0.9932, 0.0018], ["Ga", 0.6634, 0.3313, 0.0063], ["Ga", 0.8321, 0.6708, 0.0002], ["Ga", 0.8289, 0.1627, 0.0002], ["N", 0.1626, 0.6599, 0.0144], ["N", 0.3297, 0.9972, 0.014], ["N", 0.166, 0.1639, 0.0136], ["N", 0.332, 0.4958, 0.0134], ["N", 0.4904, 0.8232, 0.0126], ["N", 0.4959, 0.3295, 0.0143], ["N", 0.6642, 0.6664, 0.014], ["N", 0.8296, 0.9948, 0.0123], ["N", 0.6633, 0.1637, 0.0147], ["N", 0.8286, 0.5007, 0.0134], ["N", 0.0013, 0.8297, 0.0147], ["N", 0.9956, 0.3322, 0.0121], ["Ga", 0.1667, 0.6661, 0.0549], ["Ga", 0.332, 0.9993, 0.055], ["Ga", 0.1668, 0.1663, 0.055], ["Ga", 0.3333, 0.5004, 0.0548], ["Ga", 0.4982, 0.8305, 0.0544], ["Ga", 0.498, 0.3329, 0.0558], ["Ga", 0.6667, 0.6674, 0.0549], ["Ga", 0.8324, 0.9983, 0.0544], ["Ga", 0.6664, 0.1653, 0.0562], ["Ga", 0.8349, 0.5022, 0.0553], ["Ga", 0.0009, 0.8327, 0.0553], ["Ga", 0.9995, 0.3342, 0.0543], ["N", 0.0, 0.5, 0.0688], ["N", 0.1667, 0.8333, 0.0688], ["N", 0.0, 0.0, 0.0688], ["N", 0.1667, 0.3333, 0.0688], ["N", 0.3333, 0.6667, 0.0688], ["N", 0.3333, 0.1667, 0.0688], ["N", 0.5, 0.5, 0.0688], ["N", 0.6667, 0.8333, 0.0688], ["N", 0.5, 0.0, 0.0688], ["N", 0.6667, 0.3333, 0.0688], ["N", 0.8333, 0.6667, 0.0688], ["N", 0.8333, 0.1667, 0.0688], ["Ga", 0.0, 0.5, 0.1104], ["Ga", 0.1667, 0.8333, 0.1104], ["Ga", 0.0, 0.0, 0.1104], ["Ga", 0.1667, 0.3333, 0.1104], ["Ga", 0.3333, 0.6667, 0.1104], ["Ga", 0.3333, 0.1667, 0.1104], ["Ga", 0.5, 0.5, 0.1104], ["Ga", 0.6667, 0.8333, 0.1104], ["Ga", 0.5, 0.0, 0.1104], ["Ga", 0.6667, 0.3333, 0.1104], ["Ga", 0.8333, 0.6667, 0.1104], ["Ga", 0.8333, 0.1667, 0.1104], ["N", 0.1667, 0.6667, 0.124], ["N", 0.3333, 1.0, 0.124], ["N", 0.1667, 0.1667, 0.124], ["N", 0.3333, 0.5, 0.124], ["N", 0.5, 0.8333, 0.124], ["N", 0.5, 0.3333, 0.124], ["N", 0.6667, 0.6667, 0.124], ["N", 0.8333, 1.0, 0.124], ["N", 0.6667, 0.1667, 0.124], ["N", 0.8333, 0.5, 0.124], ["N", 0.0, 0.8333, 0.124], ["N", 1.0, 0.3333, 0.124], ["Ga", 0.1667, 0.6667, 0.1656], ["Ga", 0.3333, 1.0, 0.1656], ["Ga", 0.1667, 0.1667, 0.1656], ["Ga", 0.3333, 0.5, 0.1656], ["Ga", 0.5, 0.8333, 0.1656], ["Ga", 0.5, 0.3333, 0.1656], ["Ga", 0.6667, 0.6667, 0.1656], ["Ga", 0.8333, 1.0, 0.1656], ["Ga", 0.6667, 0.1667, 0.1656], ["Ga", 0.8333, 0.5, 0.1656], ["Ga", 0.0, 0.8333, 0.1656], ["Ga", 1.0, 0.3333, 0.1656], ["N", 0.0, 0.5, 0.1792], ["N", 0.1667, 0.8333, 0.1792], ["N", 0.0, 0.0, 0.1792], ["N", 0.1667, 0.3333, 0.1792], ["N", 0.3333, 0.6667, 0.1792], ["N", 0.3333, 0.1667, 0.1792], ["N", 0.5, 0.5, 0.1792], ["N", 0.6667, 0.8333, 0.1792], ["N", 0.5, 0.0, 0.1792], ["N", 0.6667, 0.3333, 0.1792], ["N", 0.8333, 0.6667, 0.1792], ["N", 0.8333, 0.1667, 0.1792], ["Ga", 0.0, 0.5, 0.2208], ["Ga", 0.1667, 0.8333, 0.2208], ["Ga", 0.0, 0.0, 0.2208], ["Ga", 0.1667, 0.3333, 0.2208], ["Ga", 0.3333, 0.6667, 0.2208], ["Ga", 0.3333, 0.1667, 0.2208], ["Ga", 0.5, 0.5, 0.2208], ["Ga", 0.6667, 0.8333, 0.2208], ["Ga", 0.5, 0.0, 0.2208], ["Ga", 0.6667, 0.3333, 0.2208], ["Ga", 0.8333, 0.6667, 0.2208], ["Ga", 0.8333, 0.1667, 0.2208], ["N", 0.1667, 0.6667, 0.2344], ["N", 0.3333, 1.0, 0.2344], ["N", 0.1667, 0.1667, 0.2344], ["N", 0.3333, 0.5, 0.2344], ["N", 0.5, 0.8333, 0.2344], ["N", 0.5, 0.3333, 0.2344], ["N", 0.6667, 0.6667, 0.2344], ["N", 0.8333, 1.0, 0.2344], ["N", 0.6667, 0.1667, 0.2344], ["N", 0.8333, 0.5, 0.2344], ["N", 0.0, 0.8333, 0.2344], ["N", 1.0, 0.3333, 0.2344], ["H", 0.3333, 1.0, 0.2561], ["H", 0.1667, 0.1667, 0.2561], ["H", 0.3333, 0.5, 0.2561], ["H", 0.5, 0.8333, 0.2561], ["H", 0.6667, 0.6667, 0.2561], ["H", 0.6667, 0.1667, 0.2561], ["H", 0.8333, 0.5, 0.2561], ["H", 0.0, 0.8333, 0.2561], ["H", 1.0, 0.3333, 0.2561], ["O", 0.0113, 0.8072, 0.9251], ["O", 0.6386, 0.2211, 0.937], ["O", 0.345, 0.0966, 0.8539], ["Ti", 0.4223, 0.8749, 0.8192], ["P", 0.8986, 0.4849, 0.8757], ["Ti", 0.4533, 0.1821, 0.9296], ["O", 0.7886, 0.3284, 0.8123], ["O", 0.7498, 0.2169, 0.7244], ["Ti", 0.2391, 0.7781, 0.7375], ["O", 0.9663, 0.4991, 0.6323], ["O", 0.3561, 0.7148, 0.7374], ["O", 0.121, 0.7261, 0.7707], ["P", 0.4037, 0.0399, 0.7702], ["P", 0.6491, 0.0911, 0.9456], ["O", 0.577, 0.1451, 0.8738], ["O", 0.8082, 0.8805, 0.7981], ["O", 0.3349, 0.2538, 0.6352], ["Ti", 0.1274, 0.7004, 0.6812], ["O", 0.4052, 0.9048, 0.7807], ["O", 0.5683, 0.3179, 0.8293], ["O", 0.5155, 0.0044, 0.9634], ["O", 0.7809, 0.0883, 0.8434], ["O", 0.529, 0.993, 0.6391], ["O", 0.9082, 0.9626, 0.8507], ["Ti", 0.02, 0.2983, 0.8868], ["O", 0.7862, 0.0941, 0.6827], ["O", 0.1682, 0.3194, 0.9616], ["P", 0.4184, 0.0447, 0.8732], ["P", 0.9998, 0.815, 0.6458], ["P", 0.8369, 0.3664, 0.6449], ["O", 0.5001, 0.3631, 0.6766], ["O", 0.0054, 0.7867, 0.6772], ["O", 0.1072, 0.3431, 0.85], ["O", 0.6254, 0.8135, 0.9593], ["O", 0.3668, 0.0294, 0.9041], ["O", 0.0313, 0.9817, 0.963], ["Ti", 0.4989, 0.4926, 0.9258], ["Ti", 0.5379, 0.7462, 0.7284], ["P", 0.2543, 0.5136, 0.6507], ["O", 0.5953, 0.6321, 0.7111], ["O", 0.9397, 0.6192, 0.8088], ["O", 0.1561, 0.1508, 0.8336], ["Ti", 0.8951, 0.4307, 0.7186], ["O", 0.8776, 0.0752, 0.7295], ["P", 0.8119, 0.0041, 0.8657], ["O", 0.2696, 0.8332, 0.6967], ["O", 0.3541, 0.3594, 0.8502], ["O", 0.3085, 0.9768, 0.7439], ["O", 0.159, 0.2338, 0.8865], ["O", 0.5124, 0.6095, 0.7653], ["O", 0.529, 0.505, 0.6327], ["O", 0.3836, 0.8964, 0.8619], ["O", 0.3783, 0.3402, 0.7939], ["Ti", 0.598, 0.4713, 0.7095], ["O", 0.7817, 0.1348, 0.7801], ["O", 0.8319, 0.7309, 0.9634], ["O", 0.8429, 0.2358, 0.6343], ["Ti", 0.8402, 0.0251, 0.7683], ["O", 0.4884, 0.3768, 0.7379], ["O", 0.6825, 0.4202, 0.7787], ["O", 0.5547, 0.843, 0.6956], ["O", 0.6871, 0.8652, 0.6379], ["O", 0.2037, 0.7581, 0.8211], ["Ti", 0.1759, 0.744, 0.8695], ["O", 0.6408, 0.0037, 0.9202], ["Ti", 0.6215, 0.7377, 0.7932], ["O", 0.1959, 0.7037, 0.9074], ["Ti", 0.9974, 0.9873, 0.8143], ["P", 0.4276, 0.3875, 0.6521], ["O", 0.3243, 0.4748, 0.9219], ["O", 0.1533, 0.3935, 0.6317], ["O", 0.3438, 0.0875, 0.7939], ["O", 0.3641, 0.1711, 0.9612], ["O", 0.5065, 0.7734, 0.8157], ["O", 0.6021, 0.6599, 0.9103], ["Ti", 0.0761, 0.681, 0.9356], ["Ti", 0.3868, 0.2343, 0.8239], ["O", 0.3585, 0.6418, 0.6334], ["O", 0.1884, 0.807, 0.9624], ["O", 0.6519, 0.5936, 0.8072], ["O", 0.686, 0.8823, 0.8784], ["O", 0.8438, 0.3909, 0.676], ["P", 0.0828, 0.7416, 0.8012], ["O", 0.0886, 0.8259, 0.8687], ["O", 0.7893, 0.4926, 0.8564], ["O", 0.6994, 0.3532, 0.633], ["O", 0.9042, 0.4183, 0.7567], ["O", 0.0243, 0.9597, 0.6364], ["O", 0.1279, 0.8, 0.6346], ["O", 0.2435, 0.574, 0.9606], ["O", 0.8614, 0.6998, 0.6332], ["Ti", 0.7451, 0.2807, 0.7724], ["O", 0.5558, 0.0556, 0.8219], ["O", 0.9842, 0.3141, 0.7072], ["O", 0.8587, 0.3239, 0.8742], ["O", 0.7655, 0.4894, 0.7174], ["O", 0.0164, 0.0954, 0.7847], ["P", 0.1978, 0.2725, 0.8551], ["O", 0.9025, 0.5349, 0.9053], ["Ti", 0.5255, 0.4503, 0.7741], ["Ti", 0.7447, 0.4886, 0.8167], ["P", 0.9348, 0.8543, 0.9444], ["O", 0.0423, 0.5524, 0.8611], ["O", 0.1864, 0.5616, 0.672], ["P", 0.8504, 0.1729, 0.7106], ["O", 0.3363, 0.4483, 0.6668], ["O", 0.4907, 0.3351, 0.9107], ["O", 0.7873, 0.1418, 0.9618], ["O", 0.6583, 0.8587, 0.7568], ["O", 0.5228, 0.4928, 0.9626], ["O", 0.0778, 0.399, 0.9215], ["O", 0.0699, 0.8745, 0.8038], ["P", 0.2037, 0.4444, 0.942], ["Ti", 0.6663, 0.8393, 0.922], ["O", 0.8921, 0.114, 0.8897], ["Ti", 0.6973, 0.1981, 0.8414], ["Ti", 0.6313, 0.9481, 0.6632], ["O", 0.974, 0.5353, 0.9611], ["O", 0.0653, 0.6215, 0.7158], ["O", 0.5496, 0.1529, 0.7621], ["O", 0.8531, 0.9025, 0.9256]]}, "definitions": "The barrier for holes is the channel's valence edge less the insulator's, and that for electrons is the insulator's conduction edge less the channel's. By our own rule, the glass's valence edge passes over one filled level for every 20 anions, which in oxides usually puts it 0.2 to 0.7 eV under the highest, and with nitrogen can put it further. Its conduction edge passes over up to as many empty levels that are spread over fewer than ten atoms.", "run_times": ["r²SCAN and HSE06 on the channel's crystal (4 atoms): 11 s on 16 vCPUs (Intel Xeon).", "melt, quench and vibrations of the glass with PET-MAD, 6 runs (112 atoms): 2,794 to 4,199 s each on 4 vCPUs (AMD EPYC).", "r²SCAN relaxation of the glass in the DFT code, 6 runs (112 atoms): 216 to 617 s each on 16 vCPUs (AMD EPYC, Intel Xeon).", "levels of the glass in the DFT code, once with HSE06 and twice with dielectric-dependent PBE0, 6 runs (112 atoms): 343 to 1,052 s each on 16 vCPUs (AMD EPYC, Intel Xeon).", "melt and quench of the insulator on the channel with PET-MAD, 10 runs (289 atoms): 825 to 2,296 s each on 16 vCPUs (AMD EPYC, Intel Xeon).", "r²SCAN relaxation of the stack in the DFT code, 10 runs (379 atoms): 388 to 949 s each on 16 vCPUs (AMD EPYC, Intel Xeon)."]}